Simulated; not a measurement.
{"formula": "Mg2Zr2Zn15", "space_group": "R-3m", "property": "plasma frequency and Fermi velocity", "method": {"name": "r²SCAN", "program": "The DFT code and BoltzTraP2 26.3.1", "known_error": "In our tests on 28 metals, its plasma frequencies missed the measured ones by 13% in the median and were mostly too high, most of all in the magnets Fe and FeSn, at 1.7 and 2.6 times the measured."}, "notes": ["BoltzTraP2 interpolated the bands from 1572 irreducible k-points. The sums over the Fermi surface are at 300 K, without spin–orbit coupling. The plasma frequency is Drude's, unscreened. All electrons are taken to have one mean free path λ, which isn't calculated. Correlations that make electrons heavier are left out."], "structure": {"cell": {"a": 8.827, "c": 12.873}, "sites": [["Mg", "6c", 0, 0, 0.1061], ["Zr", "6c", 0, 0, 0.3444], ["Zn", "9d", 0.5, 0, 0.5], ["Zn", "18f", 0.3014, 0, 0], ["Zn", "18h", 0.1595, 0.8405, 0.4828]], "relaxed_in": "r²SCAN", "starting_structure": "a calculated one from the Alexandria database"}, "values": {"plasma_frequency_eV": 3.66, "rms_fermi_velocity_1e5_m_per_s": 6.21, "resistivity_times_mean_free_path_1e-16_ohm_m2": 24.5, "lowest_plasma_frequency_eV": 3.46, "highest_plasma_frequency_eV": 4.04, "resistivity_times_mean_free_path_along_best_axis_1e-16_ohm_m2": 21.4, "resistivity_times_mean_free_path_along_worst_axis_1e-16_ohm_m2": 26.4}, "ground_state": {"method": "r²SCAN", "program": "dft", "energy_above_hull_meV_per_atom": 48, "magnetic_order": "none"}, "notes_on_the_results": {"notes": ["The plasma frequency is 3.46 eV in the ab plane and 4.04 along c, with a root mean square of 3.66. On their own k-mesh, these sums have 0.20 states per eV and atom at the Fermi level.", "The resistivity times λ is 26.4 × 10⁻¹⁶ Ω m² in the ab plane and 21.4 along c, with a harmonic mean of 24.5."]}, "run_times": {"this_property": ["r²SCAN single point with band energies, 9 runs (19 atoms, 175 k-points): from 18 s (bands at 44 k-points) to 1.9 min (bands at 1,572 k-points) on 16 vCPUs (Intel Xeon), summing to 8.4 min.", "BoltzTraP2, band interpolation and Boltzmann transport, 5 runs (19 atoms, 4 bands): from 4 s (44 irreducible k-points) to 25 s (1,572 irreducible k-points) on 4 vCPUs (AMD EPYC), summing to 46 s.", "Together these used 2.3 vCPU-hours."]}}